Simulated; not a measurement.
{"title": "On GaF₃(01-12) with one added GaF₃ unit, AlCl(CH₃)₂ hands one CH₃ to one Ga atom, and leaves with one of the surface's halogen atoms", "sort": "barrier of a ligand exchange", "process": "A model of a step in thermal atomic layer etching. Materials and reagents are varied systematically, so this pair needn't be a known or workable etch.", "equation": "F* + AlCl(CH₃)₂ → CH₃* + AlFCl(CH₃)", "notation": "A star marks what is bound to the surface. Each gas is the one written molecule, though some would condense or form dimers, as those of Al and Ga do strongly.", "surface": "GaF₃(01-12) with one added GaF₃ unit. The reacting atom is the added Ga. It starts with 6 F as neighbours, of which 1 F is terminal. Only paths that hand the ligand to that atom were searched.", "series": [{"series": "On fluorides and fluorinated surfaces, AlCl(CH₃)₂ hands one CH₃ to a metal atom, and leaves with one of the surface's halogen atoms", "what_changes": "the surface", "here": "GaF₃(01-12) with one added GaF₃ unit"}, {"series": "On surfaces of GaF₃, AlCl(CH₃)₂ hands one CH₃ to a metal atom, and leaves with one of the surface's halogen atoms", "what_changes": "the face or the site", "here": "GaF₃(01-12) with one added GaF₃ unit"}, {"series": "On GaF₃(01-12) with one added GaF₃ unit, a reagent hands one CH₃ to one Ga atom, and leaves with one of the surface's halogen atoms", "what_changes": "the reagent", "here": "AlCl(CH₃)₂"}, {"series": "On GaF₃(01-12) with one added GaF₃ unit, a compound of Al hands one CH₃ to one Ga atom, and leaves with one of the surface's halogen atoms", "what_changes": "the ligands that stay", "here": "AlCl(CH₃)₂"}, {"series": "On GaF₃(01-12) with one added GaF₃ unit, AlCl(CH₃)₂ hands one CH₃ after another to one Ga atom", "what_changes": "the number that the atom has already", "here": 0}], "method": {"slab": "The slab was cut from the crystal, at r²SCAN+rVV10's lattice, as a stoichiometric and nonpolar one whose ending the learned potential PET-MAD chose. Both its sides were relaxed in r²SCAN+rVV10 before its lowest atoms were held. One formula unit was then put on top, in the lowest place that the potential found, as a model of a rough surface. For this record DFT relaxed all but the 56 held atoms of the slab's 196 (Ga₄₉F₁₄₇), in a periodic cell of 14.21 by 14.21 Å at 86° (2.01 nm²) that is 27.5 Å high.", "dft": "Plane-wave PAW DFT, with a cutoff of 570 eV (around which the plane waves fade out), the Γ point alone, Gaussian smearing of 0.02 eV and a dipole correction. Each gas is one molecule in a box, at the same cutoff. Structures were converged on r²SCAN+rVV10's own forces, to 0.03 eV/Å unless a doubt says otherwise, by our optimiser, in which a learned potential only chooses the next point. Each energy is then a single point with a search for lower electronic states, magnetic ones included. The values in HSE06-D3(BJ), rev-vdW-DF2 and RPBE are such single points on r²SCAN+rVV10's structures, and not those methods' own minima or saddles. RPBE has no dispersion term, so can put a state that dispersion binds, as it does a large adsorbed molecule, far too high.", "search": "Paths were searched with the potential PET-MAD (PET-MAD-S 1.6, learned from r²SCAN without spin), with D3(BJ) added. From 30 choices of reacting atoms it relaxed 224 poses with the bonds half made, tried to climb from 39 of them to saddles, and drove the bonds from 20 other starts, and found 14 paths, repeats included. The choices were of these sorts: Al goes to a terminal F of the same Ga atom; Al goes to a bridging F of the same Ga atom; Al goes to a bridging F that isn't bonded to that Ga atom; Al goes to a terminal F that isn't bonded to that Ga atom. 4 of the lowest paths were then tried in DFT. The record gives one that runs downhill from the gas if there is one, and otherwise the lowest, preferring those without side reactions. Each saddle has a negative curvature in DFT, and was followed down on both sides. A lower path, or another reaction altogether, may exist. Any barrier between the gas and the path's start wasn't searched for in DFT. Where a path's products lie above its saddle, it was ranked mostly by their energy in the potential. The potential also searched for deeper bound states, from about 30 starts in which the ligand had already passed.", "zero_point_terms": "They are harmonic, from the vibrations of 17 atoms at and around the reacting bonds, with all the others held.", "warnings": "The optimiser's points go through the program's interface for dynamics, which can warn of a trajectory's energy whenever the search jumps to an unrelated structure. A real change of electronic state at a given structure shows against its single point, and is then listed as a doubt."}, "known_errors": ["This sort missed our check against the temperatures at which chlorosilanes begin to exchange Cl for F on fluoride powders, which tests only an order. Over 14 cases, the path's highest point over the free reagent in r²SCAN+rVV10 put 16 of 22 like pairs (73%) in the measured order, where the mark was 75% and chance gives 50%. No other reagent or sort of surface was tested. Si(CH₃)₄, which doesn't react, lay above SiCl₄ on 5 of the 5 fluorides that have both values, where the mark was 5 of 6. No single step's measured barrier was found.", "A search with twice the effort and another seed led DFT to a highest saddle or a product over 0.1 eV lower in 8 of 28 repeated cases (by up to 1.19 eV), and to another sort of outcome in 3. On bare oxides alone, it found a lower one in 4 of 7. A finer k-mesh changed 14 cases' energies by 0.003 eV on average (0.4% of their mean size), and by at most 0.01.", "Molecules and crystals passed our check of the changes between like cases, against measured or tabulated enthalpies, which include the vibrations that these energies lack. r²SCAN+rVV10's mean errors, with their shares of the enthalpies' mean size, were 0.17 eV (5%) for 19 sublimations of halides, 0.10 eV (9%) for 13 gaseous dimers and adducts, 0.31 eV (33%) for 9 gas reactions that each exchange two to four F for Cl (half of it from InF₃ alone) and 0.33 eV (35%) for 4 reactions that form gaseous acetylacetonates. In the first two groups its values mostly lie above the enthalpies. On r²SCAN+rVV10's structures the four shares were 4, 8, 50 and 52% in HSE06-D3(BJ); 11, 10, 39 and 46% in rev-vdW-DF2; 43, 42, 41 and 53% in RPBE; 4, 5, 35 and 24% in ωB97M-V.", "Energies are electronic ones, extrapolated to no smearing, with no zero-point, thermal or entropy terms and no spin–orbit coupling. They hold for this slab and coverage, and the slab's size wasn't varied for this case."], "doubts": ["Some of these results are doubtful; see the notes after them."], "reacting_bonds": {"site_and_mechanism": "Al goes to a terminal F of the same Ga atom", "bonds_to_form": ["C199–Ga193", "Al197–F195"], "bonds_to_break": ["Al197–C199"], "bonds_free_to_break_or_stay": ["F195–Ga193"]}, "outcome": "One saddle was found on the path. Off this path, a larger rise is the leaving molecule's desorption (with any later settling of the surface), after the exchange, from the most strongly bound state that a separate search found.", "values": [{"quantity": "barrier", "definition": "The energy of the saddle less that of the adsorbed complex. The path itself starts 1.62 eV above the latter, and no barrier between those two was calculated.", "eV": {"r²SCAN+rVV10": 1.73, "HSE06-D3(BJ)": 1.71, "rev-vdW-DF2": 1.63, "RPBE": 1.22}, "agreement": "The slab's 3 methods with dispersion span 0.10 eV, or 6% of r²SCAN+rVV10's value.", "zero_point_term_to_add_eV": {"r²SCAN+rVV10": -0.01}}, {"quantity": "saddle's energy from the gas", "definition": "The energy of the saddle less that of the reactants apart. It's negative where the saddle lies below the gas's level.", "eV": {"r²SCAN+rVV10": -0.61, "HSE06-D3(BJ)": -0.5, "rev-vdW-DF2": -0.39, "RPBE": 0.15}, "agreement": "The slab's 3 methods with dispersion agree on the sign, and span 0.22 eV, or 36% of r²SCAN+rVV10's value. RPBE, without dispersion, has the opposite sign to r²SCAN+rVV10.", "zero_point_term_to_add_eV": {"r²SCAN+rVV10": 0.04}}, {"quantity": "reverse barrier", "definition": "The energy of the saddle less that of the path's end.", "eV": {"r²SCAN+rVV10": 1.09, "HSE06-D3(BJ)": 1.1, "rev-vdW-DF2": 1.34, "RPBE": 1.34}, "agreement": "The slab's 3 methods with dispersion span 0.25 eV, or 23% of r²SCAN+rVV10's value.", "zero_point_term_to_add_eV": {"r²SCAN+rVV10": -0.01}}, {"quantity": "adsorption energy", "definition": "The energy of the adsorbed complex less that of the reactants apart. It's negative where the gas binds. That state is a chemically bound adduct, with Al197–F181 formed. Only places near the reacting sites were searched.", "eV": {"r²SCAN+rVV10": -2.34, "HSE06-D3(BJ)": -2.21, "rev-vdW-DF2": -2.02, "RPBE": -1.07}, "agreement": "The slab's 3 methods with dispersion agree on the sign, and span 0.32 eV, or 14% of r²SCAN+rVV10's value. RPBE, without dispersion, has the same sign as r²SCAN+rVV10.", "zero_point_term_to_add_eV": {"r²SCAN+rVV10": 0.05}}, {"quantity": "reaction energy", "definition": "The energy of the products apart less that of the reactants apart. It's negative where the step releases energy. The surface after was relaxed from this path's end, and may not be in its lowest form.", "eV": {"r²SCAN+rVV10": -1.46, "HSE06-D3(BJ)": -1.47, "rev-vdW-DF2": -1.57, "RPBE": -1.53}, "agreement": "The slab's 3 methods with dispersion agree on the sign, and span 0.11 eV, or 8% of r²SCAN+rVV10's value. RPBE, without dispersion, has the same sign as r²SCAN+rVV10.", "zero_point_term_to_add_eV": {"r²SCAN+rVV10": 0.03}}, {"quantity": "reaction energy before anything leaves", "definition": "The energy of the path's end less that of the reactants apart.", "eV": {"r²SCAN+rVV10": -1.69, "HSE06-D3(BJ)": -1.6, "rev-vdW-DF2": -1.73, "RPBE": -1.19}, "agreement": "The slab's 3 methods with dispersion agree on the sign, and span 0.13 eV, or 8% of r²SCAN+rVV10's value. RPBE, without dispersion, has the same sign as r²SCAN+rVV10.", "zero_point_term_to_add_eV": {"r²SCAN+rVV10": 0.05}}, {"quantity": "desorption energy of what leaves", "definition": "The energy of the products apart less that of the path's end. It includes the surface's relaxation afterwards, and no barrier to it was searched for.", "eV": {"r²SCAN+rVV10": 0.24, "HSE06-D3(BJ)": 0.13, "rev-vdW-DF2": 0.16, "RPBE": -0.34}, "agreement": "The slab's 3 methods with dispersion agree on the sign, and span 0.11 eV, or 46% of r²SCAN+rVV10's value. RPBE, without dispersion, has the opposite sign to r²SCAN+rVV10.", "zero_point_term_to_add_eV": {"r²SCAN+rVV10": -0.02}}, {"quantity": "energy of the deepest bound state that a separate search found", "definition": "From the reactants apart. The potential proposed it, and DFT relaxed it. The way into it wasn't calculated. In it the exchange is done, and the molecule that is to leave is still adsorbed. It has the bonds Ga44–F196 1.91, F183–Al197 1.80, Ga193–C199 1.91, F196–Al197 1.78, Al197–Cl198 2.10 and Al197–C203 1.92 Å. Ga193 has moved 2.3 Å.", "eV": {"r²SCAN+rVV10": -3.74, "HSE06-D3(BJ)": -3.77, "rev-vdW-DF2": -3.62, "RPBE": -3.02}, "agreement": "The slab's 3 methods with dispersion agree on the sign, and span 0.15 eV, or 4% of r²SCAN+rVV10's value. RPBE, without dispersion, has the same sign as r²SCAN+rVV10."}, {"quantity": "rise from that state", "definition": "The energy of the leaving gas and the surface after the step, less that state's. It is the leaving molecule's desorption (with any later settling of the surface), after the exchange, from the most strongly bound state that a separate search found. It matters only if the molecule reaches that state. The other values count from the path's own states.", "eV": {"r²SCAN+rVV10": 2.28, "HSE06-D3(BJ)": 2.29, "rev-vdW-DF2": 2.05, "RPBE": 1.5}, "agreement": "The slab's 3 methods with dispersion span 0.24 eV, or 11% of r²SCAN+rVV10's value."}], "rate_constants": {"about": "log₁₀ of rates in s⁻¹ over one saddle at one site, by harmonic transition-state theory. Each takes its method's energies, and r²SCAN+rVV10's quantum vibrations of the atoms that the zero-point terms cover, with those under 50 cm⁻¹ raised to that. The spread is that of the methods with dispersion. It isn't the whole error, since tunnelling, other paths, anharmonic motion and the other atoms' entropy are left out. None is given where a barrier is too low for the theory, or from a molecule that the method binds by under 3kT. They haven't been checked against measurements, and aren't rates of growth or etching.", "tables": [{"of": "From the adsorbed complex over the saddle. The molecule can desorb instead, so this doesn't rank gases by how readily they react.", "rates": [{"celsius": 150, "log10_per_second": {"r²SCAN+rVV10": -8.0, "HSE06-D3(BJ)": -7.7, "rev-vdW-DF2": -6.7, "RPBE": -1.9}, "spread_in_decades": 1.3}, {"celsius": 250, "log10_per_second": {"r²SCAN+rVV10": -4.1, "HSE06-D3(BJ)": -3.9, "rev-vdW-DF2": -3.0, "RPBE": 0.9}, "spread_in_decades": 1.1}, {"celsius": 350, "log10_per_second": {"r²SCAN+rVV10": -1.4, "HSE06-D3(BJ)": -1.2, "rev-vdW-DF2": -0.5, "RPBE": 2.8}, "spread_in_decades": 0.9}]}, {"of": "Backwards from the path's end over the saddle. The molecule can desorb instead, so this doesn't rank gases by how readily they react.", "rates": [{"celsius": 150, "log10_per_second": {"r²SCAN+rVV10": -1.6, "HSE06-D3(BJ)": null, "rev-vdW-DF2": -4.7, "RPBE": null}}, {"celsius": 250, "log10_per_second": {"r²SCAN+rVV10": 0.8, "HSE06-D3(BJ)": null, "rev-vdW-DF2": -1.7, "RPBE": null}}, {"celsius": 350, "log10_per_second": {"r²SCAN+rVV10": 2.4, "HSE06-D3(BJ)": null, "rev-vdW-DF2": null, "RPBE": null}}]}]}, "notes": ["The bond Al197–F195 is already made at the path's start, so the reagent is chemically bound there, and any barrier to that bond's forming is unknown."], "states": {"about": "All of these are r²SCAN+rVV10's, unless a key names another method. An atom's number is its place in the cell, and a bonded neighbour is any atom within about 1.3 times the sum of the covalent radii, which at a saddle can be a mere contact. Energies count from the surface before the step, with any arriving gas far away. An imaginary wavenumber is from DFT's curvature along a direction that the optimiser's model gave, so its size is a lower limit. Stiff vibrations are the harmonic ones above 1300 cm⁻¹, of the atoms around the reacting bonds alone. A slab's gap and edges are those of the whole thin slab at its k-points, surface states and underside included, so they aren't the material's own. Where a molecule has no bound empty level, its LUMO is a state of its box. The dipole is the whole cell's, and is positive where its positive end is on top.", "in_order": [{"state": "the surface before the step", "is": "a minimum", "lengths_Å": {"F195–Ga193": 1.72}, "bonded_neighbours_Å": {"Ga193": "F195 1.72, F194 1.91, F196 1.93, F177 1.97, F184 1.98, F172 2.29", "F195": "Ga193 1.72"}, "bader_charges_e": {"Ga193": 2.18, "F195": -0.7}, "gap_eV": {"r²SCAN+rVV10": 4.47, "HSE06-D3(BJ)": 6.02}, "band_edges_from_the_vacuum_eV": {"r²SCAN+rVV10": {"highest_filled": -10.18, "lowest_empty": -5.71}, "HSE06-D3(BJ)": {"highest_filled": -11.37, "lowest_empty": -5.35}}, "dipole_e_Å": 0.08}, {"state": "the arriving gas", "is": "a molecule of AlC₂H₆Cl", "lengths_Å": {"Al197–C199": 1.94}, "bonded_neighbours_Å": {"Al197": "C203 1.94, C199 1.94, Cl198 2.11", "C199": "H200 1.09, H202 1.09, H201 1.09, Al197 1.94"}, "bader_charges_e": {"Al197": 2.36, "C199": -0.77}, "homo_lumo_gap_eV": {"r²SCAN+rVV10": 5.82, "HSE06-D3(BJ)": 6.49}}, {"state": "the adsorbed complex", "is": "a minimum off the path, the lowest that was found with the gas whole, which may lie at another site", "energy_eV": -2.34, "lengths_Å": {"Al197–C199": 1.93, "Al197–F181": 1.82, "Cl198–Ga47": 2.3}, "bonded_neighbours_Å": {"Ga47": "F170 1.86, F64 1.87, F145 1.92, F176 1.92, F144 1.92, Cl198 2.30", "F181": "Al197 1.82, Ga35 1.86", "Al197": "F181 1.82, C199 1.93, C203 1.93, Cl198 2.34", "Cl198": "Ga47 2.30, Al197 2.34", "C199": "H200 1.09, H201 1.09, H202 1.09, Al197 1.93"}, "bader_charges_e": {"Ga47": 2.17, "F181": -0.84, "Al197": 2.42, "Cl198": -0.7, "C199": -0.78, "sum over the atoms from the gas": 0.23}, "gap_eV": {"r²SCAN+rVV10": 2.05, "HSE06-D3(BJ)": 3.06}, "dipole_e_Å": 0.53, "other_bonds_since_the_reactants": "Ga47–Cl198 and F181–Al197 formed"}, {"state": "the path's start", "is": "a minimum", "energy_eV": -0.72, "lengths_Å": {"C199–Ga193": 3.59, "Al197–F195": 1.97, "Al197–C199": 1.96, "F195–Ga193": 1.77}}, {"state": "the saddle", "is": "a saddle", "energy_eV": -0.61, "lengths_Å": {"C199–Ga193": 2.87, "Al197–F195": 1.9, "Al197–C199": 1.99, "F195–Ga193": 1.8}, "angles_deg": {"Al197–C199–Ga193": 74, "F195–Ga193–C199": 73, "C199–Al197–F195": 96, "Ga193–F195–Al197": 109}, "imaginary_wavenumber_per_cm": 107, "bonded_neighbours_Å": {"Ga193": "F195 1.80, F196 1.91, F194 1.93, F184 1.95, F177 2.02, F172 2.29", "F195": "Ga193 1.80, Al197 1.90", "Al197": "F195 1.90, C203 1.94, C199 1.99, Cl198 2.12", "C199": "H200 1.09, H201 1.09, H202 1.10, Al197 1.99"}, "bader_charges_e": {"Ga193": 2.17, "F195": -0.8, "Al197": 2.44, "C199": -0.76}, "gap_eV": {"r²SCAN+rVV10": 0.96, "HSE06-D3(BJ)": 1.92}, "dipole_e_Å": -0.35}, {"state": "the path's end", "is": "a minimum", "energy_eV": -1.69, "lengths_Å": {"C199–Ga193": 1.92, "Al197–F195": 1.69, "Al197–C199": 3.04, "F195–Ga193": 2.24}, "bonded_neighbours_Å": {"Ga193": "F194 1.84, F177 2.02, F172 2.19, F184 2.19, F195 2.24, C199 1.92", "F195": "Al197 1.69, Ga193 2.24", "Al197": "F195 1.69, C203 1.91, Cl198 2.07", "C199": "H200 1.09, H201 1.09, H202 1.09, Ga193 1.92"}, "bader_charges_e": {"Ga193": 1.82, "F195": -0.88, "Al197": 2.43, "C199": -0.4}, "gap_eV": {"r²SCAN+rVV10": 3.77, "HSE06-D3(BJ)": 4.8}, "dipole_e_Å": 1.14, "other_bonds_since_the_reactants": "Ga193–F196 parted"}, {"state": "the surface after the step", "is": "a minimum", "lengths_Å": {"C199–Ga193": 1.92}, "stiff_vibrations_per_cm": [1449, 1452, 3059, 3157, 3159], "bonded_neighbours_Å": {"Ga193": "C199 1.92, F194 1.95, F196 1.98, F177 2.04, F184 2.06", "C199": "H202 1.09, H200 1.09, H201 1.09, Ga193 1.92"}, "bader_charges_e": {"Ga193": 1.83, "C199": -0.39}, "gap_eV": {"r²SCAN+rVV10": 3.98, "HSE06-D3(BJ)": 4.97}, "band_edges_from_the_vacuum_eV": {"r²SCAN+rVV10": {"highest_filled": -9.0, "lowest_empty": -5.02}, "HSE06-D3(BJ)": {"highest_filled": -9.62, "lowest_empty": -4.66}}, "dipole_e_Å": 0.84}, {"state": "the leaving gas", "is": "a molecule of AlCH₃ClF", "lengths_Å": {"Al197–F195": 1.64}, "stiff_vibrations_per_cm": [1444, 1445, 3035, 3100, 3124], "bonded_neighbours_Å": {"F195": "Al197 1.64", "Al197": "F195 1.64, C203 1.92, Cl198 2.09"}, "bader_charges_e": {"F195": -0.89, "Al197": 2.44}, "homo_lumo_gap_eV": {"r²SCAN+rVV10": 6.89, "HSE06-D3(BJ)": 7.4}}]}, "structures": {"about": "Positions in Å of the reacting groups and the atoms that hold them, with the vacuum along +z. The minima and saddles are r²SCAN+rVV10's. The slab is periodic in its plane, so two bonded atoms may be printed a cell apart.", "the path's start": "F172 0.55 9.52 14.98; F177 -1.65 8.31 16.70; F184 1.08 11.00 16.77; Ga193 -0.12 9.48 17.03; F194 -1.41 10.79 16.54; F195 -0.24 9.48 18.79; F196 1.09 8.04 16.69; Al197 1.12 9.04 20.15; Cl198 0.30 10.16 21.77; C199 2.65 9.88 19.28; H200 2.93 9.43 18.31; H201 2.51 10.95 19.13; H202 3.54 9.77 19.91; C203 0.89 7.10 20.21; H204 1.07 6.62 19.25; H205 1.58 6.65 20.92; H206 -0.12 6.82 20.54", "the saddle": "F172 0.61 9.53 14.97; F177 -1.62 8.30 16.69; F184 1.06 11.04 16.77; Ga193 -0.07 9.50 17.16; F194 -1.38 10.77 16.53; F195 -0.75 9.52 18.83; F196 1.02 8.00 16.70; Al197 0.60 8.95 20.04; Cl198 0.26 10.18 21.73; C199 2.15 9.64 18.98; H200 2.54 9.25 18.04; H201 2.24 10.72 19.00; H202 2.88 9.27 19.72; C203 0.30 7.04 20.16; H204 0.37 6.54 19.18; H205 1.04 6.55 20.81; H206 -0.68 6.81 20.57", "the path's end": "F172 0.70 9.46 15.35; F177 -1.70 8.39 16.74; F184 0.97 11.44 16.76; Ga193 -0.30 9.74 17.28; F194 -1.51 10.93 16.57; F195 -1.77 9.88 18.96; F196 1.76 7.36 16.52; Al197 -1.65 8.69 20.16; Cl198 -1.14 9.48 22.01; C199 0.93 9.09 18.60; H200 1.93 9.05 18.16; H201 0.92 9.77 19.45; H202 0.67 8.07 18.88; C203 -2.05 6.88 19.71; H204 -1.53 6.57 18.80; H205 -1.78 6.19 20.52; H206 -3.12 6.75 19.52", "the deeper bound state": "Ga44 1.24 7.73 14.85; F183 0.71 4.81 16.69; F184 1.17 11.80 16.72; Ga193 -0.31 11.59 17.98; F194 -1.45 10.91 16.61; F195 -0.78 13.26 17.99; F196 1.74 7.25 16.62; Al197 1.40 6.01 17.85; Cl198 3.24 5.20 18.44; C199 0.07 10.24 19.26; H200 0.98 9.71 18.96; H201 -0.76 9.53 19.29; H202 0.22 10.67 20.25; C203 -0.02 6.53 19.03; H204 0.32 7.17 19.85; H205 -0.81 7.07 18.49; H206 -0.48 5.65 19.49"}, "notes_on_the_results": {"doubts": ["The path's start lies 1.62 eV above the adsorbed complex. No path up to it was converged, so a higher saddle may lie there.", "The highest saddle lies 0.8 eV above the top of the potential's best path. Either the potential is that far off here, or DFT has lost a lower route.", "DFT also followed a path whose top lies 0.74 eV lower. It was passed over for a side reaction or for its product, so there may be an easier way.", "In the adsorbed complex, from which the barrier counts, the gas is bonded to Ga47 and F181 and not to the reacting site. In r²SCAN+rVV10 1.62 eV of that value is its move from there to the path's start."]}, "run_times": ["search for a molecule's low forms with the learned potential OrbMol-v2, 2 runs (7 to 10 atoms): 16 to 21 s each on 8 vCPUs (AMD EPYC).", "search for the step's paths with the learned potential PET-MAD and D3(BJ) (206 atoms): 13,467 s on 16 vCPUs (AMD EPYC).", "r²SCAN+rVV10 relaxation, with the learned potential PET-MAD choosing the steps, 13 runs (196 to 206 atoms): 151 to 635 s each on 16 vCPUs (AMD EPYC, AMD EPYC 9755, Intel Xeon, Intel Xeon 6975P-C).", "r²SCAN+rVV10 single point, with a search for lower electronic states, 16 runs (196 to 206 atoms): 113 to 484 s each on 16 vCPUs (AMD EPYC, AMD EPYC 9755, Intel Xeon, Intel Xeon 6975P-C, Intel Xeon Platinum 8375C, Intel Xeon Platinum 8488C).", "r²SCAN+rVV10 relaxation of a molecule in the DFT code, with the learned potential PET-MAD choosing the steps, 3 runs (7 to 10 atoms): 19 to 38 s each on 8 vCPUs (AMD EPYC, AMD EPYC 9755).", "r²SCAN+rVV10 single point of a molecule in the DFT code, with a search for lower electronic states, 5 runs (7 to 10 atoms): 25 to 61 s each on 8 vCPUs (AMD EPYC, AMD EPYC 9755).", "r²SCAN+rVV10 search for saddles and their ends in the DFT code, with the learned potential PET-MAD choosing the steps (206 atoms): 8,074 s on 16 vCPUs (Intel Xeon).", "rev-vdW-DF2 single point of a molecule in the DFT code, with a search for lower electronic states, 4 runs (7 to 10 atoms): 18 to 37 s each on 8 vCPUs (AMD EPYC, AMD EPYC 9755).", "RPBE single point of a molecule in the DFT code, with a search for lower electronic states, 4 runs (7 to 10 atoms): 11 to 24 s each on 8 vCPUs (AMD EPYC, AMD EPYC 9755).", "HSE06-D3(BJ) single point of a molecule in the DFT code, with a search for lower electronic states, 4 runs (7 to 10 atoms): 26 to 42 s each on 8 vCPUs (AMD EPYC, AMD EPYC 9755).", "rev-vdW-DF2 single point, with a search for lower electronic states, 4 runs (196 to 206 atoms): 103 to 278 s each on 16 vCPUs (AMD EPYC, AMD EPYC 9755, Intel Xeon, Intel Xeon Platinum 8375C).", "RPBE single point, with a search for lower electronic states, 4 runs (196 to 206 atoms): 89 to 183 s each on 16 vCPUs (AMD EPYC, AMD EPYC 9755, Intel Xeon, Intel Xeon 6975P-C).", "HSE06-D3(BJ) single point, with a search for lower electronic states, 3 runs (196 to 206 atoms): 20 to 33 s each on one H100.", "rev-vdW-DF2 single points on 4 structures in the DFT code, with a search for lower electronic states (206 atoms): 914 s on 16 vCPUs (AMD EPYC 9755).", "RPBE single points on 4 structures in the DFT code, with a search for lower electronic states (206 atoms): 642 s on 16 vCPUs (AMD EPYC 9755).", "HSE06-D3(BJ) single points on 4 structures in the DFT code, with a search for lower electronic states (206 atoms): 113 s on one H100.", "r²SCAN+rVV10 force constants by finite differences in the DFT code, 5 runs (196 to 206 atoms): 1,603 to 5,882 s each on 16 vCPUs (AMD EPYC 9755, Intel Xeon 6975P-C, Intel Xeon Platinum 8488C).", "r²SCAN+rVV10 force constants by finite differences in the DFT code, 2 runs (7 to 10 atoms): 228 to 241 s each on 8 vCPUs (AMD EPYC, AMD EPYC 9755).", "search for bound states with the learned potential PET-MAD and D3(BJ) (206 atoms): 457 s on 16 vCPUs (Intel Xeon).", "ωB97M-V single point, with a search for lower electronic states, 2 runs (199 to 206 atoms): 73 to 74 s each on one H100.", "HSE06-D3(BJ) single point, with a search for lower electronic states (196 atoms): 747 s on 16 vCPUs (Intel Xeon).", "a run of the DFT code that needed more memory (196 atoms): 851 s on 16 vCPUs (AMD EPYC).", "ωB97M-V single point, with a search for lower electronic states (196 atoms): 1,040 s on 32 vCPUs (AMD EPYC).", "search for low forms with the learned potential PET-MAD and D3(BJ) (199 atoms): 2,170 s on 16 vCPUs (Intel Xeon).", "r²SCAN+rVV10 relaxation of a molecule in the DFT code, with the learned potential OrbMol-v2 choosing the steps, 2 runs (7 to 10 atoms): 19 to 20 s each on 16 vCPUs (AMD EPYC).", "a run of the DFT code that needed more memory, 2 runs (7 to 10 atoms): 33 to 47 s each on 8 vCPUs (AMD EPYC).", "ωB97M-V single point of a molecule in the DFT code, with a search for lower electronic states, 2 runs (7 to 10 atoms): 16 to 17 s each on one H200."]}